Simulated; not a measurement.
{"formula": "Sr2CuAu4Ge3", "space_group": "P-4m2", "property": "relaxed structure and formation energy", "method": {"name": "r²SCAN", "program": "our DFT code", "known_error": "On alloys and other crystals with few anions or none in our tests, it missed measured formation enthalpies by 0.05 eV per atom and volumes by 1.5% on average. Its competing phases and elements may have used any of our builds. Put on one zero, their energies agreed within 0.13 meV per atom in nine of ten, but about one magnetic run in fifty ended in another state."}, "notes": ["A learned potential took the relaxation's first steps, and DFT finished it. No distortion of lower symmetry was looked for, except any that an order of spins or orbitals brings, so the crystal may be unstable against one.", "The values with spin–orbit coupling rest on a further run, with no atom moved. All the others leave it out. In our tests on six compounds, our DFT code and VASP differed by 0.01 eV per atom on average in the coupling's effect on the formation energy.", "The hull is built from a list of measured and predicted phases of these elements, in the same method. Most of those were relaxed by a learned potential and then loosely by DFT, which in a few left the potential's cell as it was.", "In our tests the cohesive energies of 22 transition metals missed by 0.4 eV per atom on average, and a compound carries its elements' errors in proportion.", "The states at the Fermi level are averaged over about 0.1 eV.", "A label such as Au1 counts that element's sites, in the structure's order.", "The formation energy is relative to fcc Sr (ferromagnetic in r²SCAN, unlike the real metal; the moments lower that metal by about 8 meV per Sr atom), fcc Cu, fcc Au and diamond Ge.", "Our list of phases has no other structure of this formula, so none was compared."], "values": {"formation_energy_eV_per_atom": -0.493, "energy_above_hull_meV_per_atom": 18, "cohesive_energy_eV_per_atom": 3.77, "band_gap_eV": 0.0, "states_at_fermi_level_per_eV_per_atom": 0.34, "unenhanced_sommerfeld_coefficient_mJ_per_K2_per_mol_of_atoms": 0.79, "density_g_per_cm3": 9.84, "volume_Å3_per_atom": 21.0, "magnetic_order": "none", "formation_energy_with_spin_orbit_eV_per_atom": -0.51, "band_gap_with_spin_orbit_eV": 0.0, "states_at_fermi_level_with_spin_orbit_per_eV_per_atom": 0.34, "dimensions_of_bonding": 3, "is_polar": false, "nearest_neighbours_Å": {"Au–Ge": 2.55, "Cu–Au": 2.58, "Sr–Cu": 3.41}, "neighbours": {"Sr": "2 Cu at 3.41 Å, 6 Ge at 3.41 Å and 8 Au (4 at 3.44 and 4 at 3.45 Å) [1 more Ge at 4.00 Å]", "Cu": "4 Au at 2.58 Å, 4 Ge at 3.18 Å and 4 Sr at 3.41 Å", "Au1 and Au2": "4 Ge at 2.64 Å, 4 Au at 3.18 Å and 4 Sr at 3.45 Å", "Au3": "3 Ge (1 at 2.55 and 2 at 2.58 Å), 2 Cu at 2.58 Å and 4 Sr at 3.44 Å", "Ge1": "4 Au at 2.58 Å, 4 Cu at 3.18 Å and 4 Sr at 3.41 Å", "Ge2": "5 Au (1 at 2.55 and 4 at 2.64 Å) and 4 Sr at 3.41 Å [1 more Sr at 4.00 Å]"}, "lowest_mixture_of_other_formulas": [{"formula": "SrAu3Ge", "space_group": "P4/nmm", "share_of_atoms": 0.361, "formation_energy_eV_per_atom": -0.554, "structure_is_from": "the Materials Project"}, {"formula": "Sr3Au4Ge4", "space_group": "Immm", "share_of_atoms": 0.275, "formation_energy_eV_per_atom": -0.649, "structure_is_from": "OQMD"}, {"formula": "SrAu2Ge2", "space_group": "I4/mmm", "share_of_atoms": 0.208, "formation_energy_eV_per_atom": -0.514, "structure_is_from": "the Materials Project"}, {"formula": "SrCu9Ge4", "space_group": "I4/mcm", "share_of_atoms": 0.156, "formation_energy_eV_per_atom": -0.168, "structure_is_from": "the Materials Project"}], "energy_above_that_mixture_meV_per_atom": 18}, "structure": {"cell": {"a": 4.502, "c": 10.364}, "sites": [["Sr", "2g", 0, 0.5, 0.2474], ["Cu", "1a", 0, 0, 0], ["Au", "1c", 0.5, 0.5, 0.5], ["Au", "1d", 0, 0, 0.5], ["Au", "2g", 0, 0.5, 0.8791], ["Ge", "1b", 0.5, 0.5, 0], ["Ge", "2g", 0, 0.5, 0.6334]], "relaxed_in": "r²SCAN", "before_relaxation": {"source": "a calculated one from the Alexandria database", "space_group": "P-4m2", "cell": {"a": 4.581, "c": 10.38}, "sites": [["Sr", "2g", 0, 0.5, 0.2467], ["Cu", "1a", 0, 0, 0], ["Au", "1c", 0.5, 0.5, 0.5], ["Au", "1d", 0, 0, 0.5], ["Au", "2g", 0, 0.5, 0.8792], ["Ge", "1b", 0.5, 0.5, 0], ["Ge", "2g", 0, 0.5, 0.6316]]}}, "notes_on_the_results": {"notes": ["No lower state came from starting with parallel or opposed spins."]}, "run_times": {"relaxation_and_ground_state": ["The learned potential PET-MAD, first guess at the structure, which DFT may not use (10 atoms): 18 s on 4 vCPUs (AMD EPYC).", "Our DFT code, r²SCAN single point, 9 runs: from 10 s (10 atoms, 144 k-points, light settings) to 50 s (20 atoms, 72 k-points, spin-polarised, light settings) on 4 vCPUs (AMD EPYC), summing to 4.1 min.", "Our DFT code, r²SCAN single point, 2 runs (20 atoms, 72 k-points, spin-polarised, light settings): 21 to 24 s each on 16 vCPUs (AMD EPYC).", "Our DFT code, r²SCAN relaxation (10 atoms, 196 k-points, 4 steps): 12 s on 16 vCPUs (AMD EPYC).", "Our DFT code, r²SCAN single point with band energies (10 atoms, 216 k-points, bands at 121 k-points): 17 s on 16 vCPUs (AMD EPYC).", "Our DFT code, r²SCAN single point with density of states (10 atoms, 147 k-points, 1,176-point k-mesh for the density of states): 16 s on 16 vCPUs (AMD EPYC).", "Our DFT code, r²SCAN+SOC single point with density of states (10 atoms, 147 k-points, 1,176-point k-mesh for the density of states): 47 s on 16 vCPUs (AMD EPYC).", "Together these used 54 vCPU-minutes."]}}